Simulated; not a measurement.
{"material": "Hg₀.₁₂₅Zn₀.₃₇₅Mg₀.₅S₀.₄₃₇₅Se₀.₅₆₂₅/Si₀.₁₂₅Ge₀.₈₇₅ on Ge(110)", "family": "junctions between semiconductors of different families", "design": {"substrate": "Ge", "face": "110", "first": "Hg0.125Zn0.375Mg0.5S0.4375Se0.5625", "second": "Si0.125Ge0.875"}, "junction": "Hg₀.₁₂₅Zn₀.₃₇₅Mg₀.₅S₀.₄₃₇₅Se₀.₅₆₂₅/Si₀.₁₂₅Ge₀.₈₇₅ on Ge(110)", "substrate": "Ge", "face": "110", "method": "VASP. Each layer is strained to the substrate's lattice and relaxed in r²SCAN+rVV10. Its band edges are HSE06's, plus the shift that spin–orbit coupling gives the valence edge in r²SCAN. A superlattice of the two, relaxed in r²SCAN, lines them up. An alloy's conduction edge is the centre of its lowest unfolded valley. Its valence edge comes from the centre of its cell's three top levels, split again by the standard three-band formula, with its parents' calculated splitting under this strain and the cell's own strength of spin–orbit coupling.", "check_against_measurements": {"summary": "Against 14 measured junctions between families, the barrier for holes missed by 0.38 eV on average and by up to 0.75. Ten have germanium or its tin alloy as one side, six of them from one laboratory, and all ten steps came out too large in size. Only two join a III–V to a II–VI, and both came out about 0.2 eV too small. The other two, with silicon and copper chloride, came out 0.6 eV too small, and silicon-rich layers were left out of these rules after that was seen. Ten were measured on (001), where the offset depends on the interface's make-up, and all were calculated on (110). Barriers for electrons missed by 0.34 on average, their changes were no better than predicting none, and the gaps weren't scored.", "properties": {"barrier for holes": {"bar": "missed, with values 0.38 eV off on average against a bar of 0.34, though its error in a change is 0.17 where predicting no change has 0.49", "least_change_taken_as_resolved": "0.65 eV"}}, "failed": {"barrier for electrons": "an error in a change of 0.34 eV, against a bar of 0.17 and 0.33 for predicting no change"}}, "limits": "The atoms are at rest and the interfaces abrupt. Each layer is taken as coherent and uniform, whether or not it could be grown so. This method's gaps are mostly too small, by up to about 0.3 eV in cubic III–V compounds, 0.5 in cubic II–VI ones and 0.9 in ZnO, so it can close a narrow gap that is really open. Real interfaces between families mix and dope each other, which is left out. Against the centre of the top levels in cells of 256 atoms, in r²SCAN without spin–orbit coupling, an alloy's valence edge was mostly within 0.04 eV, but up to 0.12 too low in alloys of very unlike anions, whose highest, partly localised level lay up to 0.18 above it. The small cell also mixes the valleys, so the conduction edge can lie 0.3 eV above the cell's lowest level, and is then uncertain by about 0.1.", "definition": "A barrier is the step in energy that a carrier meets in passing from the first layer into the second, as the mean of the superlattice's two interfaces. For electrons it is the second layer's conduction edge less the first's, and for holes the first layer's valence edge less the second's.", "barriers_eV": {"HSE06": {"electrons": -0.097, "holes": -1.774}, "HSE06 with spin–orbit coupling": {"electrons": -0.097, "holes": -1.782}}, "alignment_as_calculated": "of type I, with both carriers in the second layer, though its smaller barrier is near enough to zero for the method's error to change the type", "first_layer": {"material": "Hg0.125Zn0.375Mg0.5S0.4375Se0.5625", "cell": "one special quasirandom structure of 32 atoms", "unstrained_a_by_Vegards_law_A": 5.733, "mean_strain_in_plane_percent": -1.45, "strain_along_growth_axis_percent": 1.25, "mean_tensile_stress_in_plane_GPa": -1.3, "mean_bond_lengths_A": {"Hg–S": 2.55, "Hg–Se": 2.621, "Mg–S": 2.44, "Mg–Se": 2.539, "Zn–S": 2.341, "Zn–Se": 2.45}, "band_gap_eV": {"HSE06": 2.709, "HSE06 with spin–orbit coupling": 2.646}, "HSE06_valleys_above_conduction_edge_eV": {"Γ": [0.0], "X": [1.32, 1.29, 1.16], "Δ": [1.47, 1.45, 1.33], "L": [1.6, 1.58, 1.41, 1.4]}, "splitting_of_top_two_valence_bands_from_its_parents_under_this_strain_eV": 0.081, "small_cells_own_highest_level_above_the_valence_edge_eV": -0.005, "structure_before_relaxing": {"cell_A": [[7.99, 0.0, 0.0], [0.0, 11.3, 0.0], [0.0, 0.0, 8.179]], "symbols": ["Zn", "Se", "Zn", "Se", "Mg", "S", "Hg", "S", "Mg", "Se", "Mg", "Se", "Mg", "S", "Zn", "Se", "Zn", "Se", "Mg", "S", "Zn", "S", "Zn", "S", "Hg", "Se", "Mg", "Se", "Mg", "Se", "Mg", "S"], "positions_A": [[0.0, 0.0, 1.022], [0.0, 1.412, 3.067], [1.998, 2.825, 3.067], [1.998, 4.238, 1.022], [0.0, 0.0, 5.112], [0.0, 1.412, 7.157], [1.998, 2.825, 7.157], [1.998, 4.238, 5.112], [0.0, 5.65, 1.022], [0.0, 7.062, 3.067], [1.998, 8.475, 3.067], [1.998, 9.888, 1.022], [0.0, 5.65, 5.112], [0.0, 7.062, 7.157], [1.998, 8.475, 7.157], [1.998, 9.888, 5.112], [3.995, 0.0, 1.022], [3.995, 1.412, 3.067], [5.993, 2.825, 3.067], [5.993, 4.238, 1.022], [3.995, 0.0, 5.112], [3.995, 1.412, 7.157], [5.993, 2.825, 7.157], [5.993, 4.238, 5.112], [3.995, 5.65, 1.022], [3.995, 7.062, 3.067], [5.993, 8.475, 3.067], [5.993, 9.888, 1.022], [3.995, 5.65, 5.112], [3.995, 7.062, 7.157], [5.993, 8.475, 7.157], [5.993, 9.888, 5.112]]}, "structure_after_relaxing": {"cell_A": [[7.99, 0.0, 0.0], [0.0, 11.3, 0.0], [0.0, 0.0, 8.209]], "symbols": ["Zn", "Se", "Zn", "Se", "Mg", "S", "Hg", "S", "Mg", "Se", "Mg", "Se", "Mg", "S", "Zn", "Se", "Zn", "Se", "Mg", "S", "Zn", "S", "Zn", "S", "Hg", "Se", "Mg", "Se", "Mg", "Se", "Mg", "S"], "positions_A": [[-0.021, 0.092, 0.948], [0.026, 1.389, 3.021], [2.011, 2.77, 3.143], [1.954, 4.157, 1.141], [-0.059, 0.082, 5.189], [-0.15, 1.374, 7.23], [2.009, 2.725, 7.155], [1.97, 4.145, 5.024], [-0.058, 5.678, 0.915], [-0.028, 7.025, 3.084], [1.995, 8.558, 3.076], [1.973, 9.961, 0.921], [-0.002, 5.568, 5.188], [0.031, 7.089, 7.129], [1.914, 8.49, 7.162], [2.035, 9.956, 5.212], [3.978, 0.077, 0.942], [3.975, 1.342, 3.091], [5.993, 2.906, 3.075], [6.085, 4.09, 0.922], [4.067, 0.026, 5.206], [4.133, 1.33, 7.166], [5.977, 2.771, 7.203], [6.014, 4.103, 5.242], [4.098, 5.682, 1.022], [4.026, 7.079, 3.234], [6.003, 8.62, 3.155], [5.982, 9.978, 1.015], [3.994, 5.455, 5.184], [3.943, 7.143, 7.075], [6.052, 8.558, 7.122], [5.966, 9.98, 5.156]]}}, "second_layer": {"material": "Si0.125Ge0.875", "cell": "one special quasirandom structure of 32 atoms", "unstrained_a_by_Vegards_law_A": 5.623, "mean_strain_in_plane_percent": 0.48, "strain_along_growth_axis_percent": -0.28, "mean_tensile_stress_in_plane_GPa": 0.9, "mean_bond_lengths_A": {"Ge–Ge": 2.45, "Si–Ge": 2.412, "Si–Si": 2.372}, "band_gap_eV": {"HSE06": 0.837, "HSE06 with spin–orbit coupling": 0.767}, "HSE06_valleys_above_conduction_edge_eV": {"L": [0.02, 0.0, 0.09, 0.09], "Δ": [0.16, 0.16, 0.18], "X": [0.32, 0.29, 0.28], "Γ": [0.31]}, "splitting_of_top_two_valence_bands_from_its_parents_under_this_strain_eV": 0.04, "small_cells_own_highest_level_above_the_valence_edge_eV": 0.006, "structure_before_relaxing": {"cell_A": [[7.99, 0.0, 0.0], [0.0, 11.3, 0.0], [0.0, 0.0, 7.929]], "symbols": ["Si", "Si", "Ge", "Ge", "Ge", "Ge", "Ge", "Si", "Ge", "Ge", "Ge", "Ge", "Ge", "Ge", "Ge", "Si", "Ge", "Ge", "Ge", "Ge", "Ge", "Ge", "Ge", "Ge", "Ge", "Ge", "Ge", "Ge", "Ge", "Ge", "Ge", "Ge"], "positions_A": [[0.0, 0.0, 0.991], [0.0, 1.412, 2.973], [1.998, 2.825, 2.973], [1.998, 4.238, 0.991], [0.0, 0.0, 4.956], [0.0, 1.412, 6.938], [1.998, 2.825, 6.938], [1.998, 4.238, 4.956], [0.0, 5.65, 0.991], [0.0, 7.062, 2.973], [1.998, 8.475, 2.973], [1.998, 9.888, 0.991], [0.0, 5.65, 4.956], [0.0, 7.062, 6.938], [1.998, 8.475, 6.938], [1.998, 9.888, 4.956], [3.995, 0.0, 0.991], [3.995, 1.412, 2.973], [5.993, 2.825, 2.973], [5.993, 4.238, 0.991], [3.995, 0.0, 4.956], [3.995, 1.412, 6.938], [5.993, 2.825, 6.938], [5.993, 4.238, 4.956], [3.995, 5.65, 0.991], [3.995, 7.062, 2.973], [5.993, 8.475, 2.973], [5.993, 9.888, 0.991], [3.995, 5.65, 4.956], [3.995, 7.062, 6.938], [5.993, 8.475, 6.938], [5.993, 9.888, 4.956]]}, "structure_after_relaxing": {"cell_A": [[7.99, 0.0, 0.0], [0.0, 11.3, 0.0], [0.0, 0.0, 7.93]], "symbols": ["Si", "Si", "Ge", "Ge", "Ge", "Ge", "Ge", "Si", "Ge", "Ge", "Ge", "Ge", "Ge", "Ge", "Ge", "Si", "Ge", "Ge", "Ge", "Ge", "Ge", "Ge", "Ge", "Ge", "Ge", "Ge", "Ge", "Ge", "Ge", "Ge", "Ge", "Ge"], "positions_A": [[0.005, 0.026, 1.017], [0.008, 1.393, 2.956], [1.965, 2.816, 2.996], [1.993, 4.234, 0.995], [0.028, -0.003, 4.929], [0.009, 1.393, 6.957], [1.991, 2.84, 6.915], [1.989, 4.227, 4.951], [0.005, 5.654, 0.991], [0.009, 7.066, 2.982], [1.994, 8.502, 2.997], [1.966, 9.92, 0.996], [0.028, 5.624, 4.956], [0.009, 7.066, 6.93], [1.989, 8.508, 6.917], [1.993, 9.896, 4.952], [3.99, 0.004, 0.992], [3.986, 1.416, 2.982], [6.024, 2.786, 2.974], [5.997, 4.233, 0.995], [3.967, -0.025, 4.956], [3.985, 1.416, 6.931], [5.997, 2.809, 6.938], [6.002, 4.227, 4.952], [3.99, 5.648, 0.995], [3.986, 7.071, 2.978], [5.997, 8.472, 2.975], [6.024, 9.919, 0.996], [3.968, 5.618, 4.952], [3.986, 7.072, 6.934], [6.002, 8.478, 6.939], [5.997, 9.896, 4.953]]}}, "superlattice_before_relaxing": {"cell_A": [[7.99, 0.0, 0.0], [0.0, 11.3, 0.0], [0.0, 0.0, 32.279]], "symbols": ["Zn", "Se", "Zn", "Se", "Mg", "S", "Hg", "S", "Mg", "Se", "Mg", "Se", "Mg", "S", "Zn", "Se", "Zn", "Se", "Mg", "S", "Zn", "S", "Zn", "S", "Hg", "Se", "Mg", "Se", "Mg", "Se", "Mg", "S", "Zn", "Se", "Zn", "Se", "Mg", "S", "Hg", "S", "Mg", "Se", "Mg", "Se", "Mg", "S", "Zn", "Se", "Zn", "Se", "Mg", "S", "Zn", "S", "Zn", "S", "Hg", "Se", "Mg", "Se", "Mg", "Se", "Mg", "S", "Si", "Si", "Ge", "Ge", "Ge", "Ge", "Ge", "Si", "Ge", "Ge", "Ge", "Ge", "Ge", "Ge", "Ge", "Si", "Ge", "Ge", "Ge", "Ge", "Ge", "Ge", "Ge", "Ge", "Ge", "Ge", "Ge", "Ge", "Ge", "Ge", "Ge", "Ge", "Si", "Si", "Ge", "Ge", "Ge", "Ge", "Ge", "Si", "Ge", "Ge", "Ge", "Ge", "Ge", "Ge", "Ge", "Si", "Ge", "Ge", "Ge", "Ge", "Ge", "Ge", "Ge", "Ge", "Ge", "Ge", "Ge", "Ge", "Ge", "Ge", "Ge", "Ge"], "positions_A": [[7.97, 0.092, 0.948], [0.026, 1.389, 3.021], [2.011, 2.77, 3.143], [1.954, 4.157, 1.141], [7.932, 0.082, 5.189], [7.84, 1.374, 7.23], [2.009, 2.725, 7.155], [1.97, 4.145, 5.024], [7.932, 5.678, 0.915], [7.962, 7.025, 3.084], [1.995, 8.558, 3.076], [1.973, 9.961, 0.921], [7.988, 5.568, 5.188], [0.031, 7.089, 7.129], [1.914, 8.49, 7.162], [2.035, 9.956, 5.212], [3.978, 0.077, 0.942], [3.975, 1.342, 3.091], [5.993, 2.906, 3.075], [6.085, 4.09, 0.922], [4.067, 0.026, 5.206], [4.133, 1.33, 7.166], [5.977, 2.771, 7.203], [6.014, 4.103, 5.242], [4.098, 5.682, 1.022], [4.026, 7.079, 3.234], [6.003, 8.62, 3.155], [5.982, 9.978, 1.015], [3.994, 5.455, 5.184], [3.943, 7.143, 7.075], [6.052, 8.558, 7.122], [5.966, 9.98, 5.156], [7.97, 0.092, 9.158], [0.026, 1.389, 11.23], [2.011, 2.77, 11.353], [1.954, 4.157, 9.351], [7.932, 0.082, 13.399], [7.84, 1.374, 15.439], [2.009, 2.725, 15.364], [1.97, 4.145, 13.233], [7.932, 5.678, 9.125], [7.962, 7.025, 11.293], [1.995, 8.558, 11.285], [1.973, 9.961, 9.13], [7.988, 5.568, 13.398], [0.031, 7.089, 15.338], [1.914, 8.49, 15.372], [2.035, 9.956, 13.421], [3.978, 0.077, 9.152], [3.975, 1.342, 11.3], [5.993, 2.906, 11.285], [6.085, 4.09, 9.131], [4.067, 0.026, 13.416], [4.133, 1.33, 15.376], [5.977, 2.771, 15.412], [6.014, 4.103, 13.451], [4.098, 5.682, 9.231], [4.026, 7.079, 11.444], [6.003, 8.62, 11.364], [5.982, 9.978, 9.224], [3.994, 5.455, 13.394], [3.943, 7.143, 15.284], [6.052, 8.558, 15.331], [5.966, 9.98, 13.366], [0.005, 0.026, 17.436], [0.008, 1.393, 19.375], [1.965, 2.816, 19.415], [1.993, 4.234, 17.414], [0.028, 11.297, 21.348], [0.009, 1.393, 23.376], [1.991, 2.84, 23.334], [1.989, 4.227, 21.37], [0.005, 5.654, 17.41], [0.009, 7.066, 19.401], [1.994, 8.502, 19.416], [1.966, 9.92, 17.415], [0.028, 5.624, 21.375], [0.009, 7.066, 23.349], [1.989, 8.508, 23.335], [1.993, 9.896, 21.371], [3.99, 0.004, 17.411], [3.986, 1.416, 19.4], [6.024, 2.786, 19.393], [5.997, 4.233, 17.414], [3.967, 11.275, 21.375], [3.985, 1.416, 23.35], [5.997, 2.809, 23.356], [6.002, 4.227, 21.37], [3.99, 5.648, 17.414], [3.986, 7.071, 19.397], [5.997, 8.472, 19.394], [6.024, 9.919, 17.415], [3.968, 5.618, 21.371], [3.986, 7.072, 23.353], [6.002, 8.478, 23.358], [5.997, 9.896, 21.372], [0.005, 0.026, 25.366], [0.008, 1.393, 27.305], [1.965, 2.816, 27.345], [1.993, 4.234, 25.344], [0.028, 11.297, 29.278], [0.009, 1.393, 31.306], [1.991, 2.84, 31.264], [1.989, 4.227, 29.3], [0.005, 5.654, 25.34], [0.009, 7.066, 27.331], [1.994, 8.502, 27.346], [1.966, 9.92, 25.345], [0.028, 5.624, 29.305], [0.009, 7.066, 31.279], [1.989, 8.508, 31.265], [1.993, 9.896, 29.301], [3.99, 0.004, 25.341], [3.986, 1.416, 27.33], [6.024, 2.786, 27.323], [5.997, 4.233, 25.344], [3.967, 11.275, 29.305], [3.985, 1.416, 31.28], [5.997, 2.809, 31.286], [6.002, 4.227, 29.3], [3.99, 5.648, 25.344], [3.986, 7.071, 27.327], [5.997, 8.472, 27.324], [6.024, 9.919, 25.345], [3.968, 5.618, 29.3], [3.986, 7.072, 31.283], [6.002, 8.478, 31.288], [5.997, 9.896, 29.302]]}, "superlattice_after_relaxing": {"cell_A": [[7.99, 0.0, 0.0], [0.0, 11.3, 0.0], [0.0, 0.0, 32.279]], "symbols": ["Zn", "Se", "Zn", "Se", "Mg", "S", "Hg", "S", "Mg", "Se", "Mg", "Se", "Mg", "S", "Zn", "Se", "Zn", "Se", "Mg", "S", "Zn", "S", "Zn", "S", "Hg", "Se", "Mg", "Se", "Mg", "Se", "Mg", "S", "Zn", "Se", "Zn", "Se", "Mg", "S", "Hg", "S", "Mg", "Se", "Mg", "Se", "Mg", "S", "Zn", "Se", "Zn", "Se", "Mg", "S", "Zn", "S", "Zn", "S", "Hg", "Se", "Mg", "Se", "Mg", "Se", "Mg", "S", "Si", "Si", "Ge", "Ge", "Ge", "Ge", "Ge", "Si", "Ge", "Ge", "Ge", "Ge", "Ge", "Ge", "Ge", "Si", "Ge", "Ge", "Ge", "Ge", "Ge", "Ge", "Ge", "Ge", "Ge", "Ge", "Ge", "Ge", "Ge", "Ge", "Ge", "Ge", "Si", "Si", "Ge", "Ge", "Ge", "Ge", "Ge", "Si", "Ge", "Ge", "Ge", "Ge", "Ge", "Ge", "Ge", "Si", "Ge", "Ge", "Ge", "Ge", "Ge", "Ge", "Ge", "Ge", "Ge", "Ge", "Ge", "Ge", "Ge", "Ge", "Ge", "Ge"], "positions_A": [[8.016, 0.015, 0.924], [0.015, 1.182, 3.09], [2.011, 2.546, 3.13], [2.016, 3.991, 1.109], [7.93, -0.147, 5.247], [7.845, 1.161, 7.273], [2.009, 2.53, 7.127], [1.965, 3.95, 5.002], [7.93, 5.47, 1.091], [7.955, 6.831, 3.223], [2.016, 8.291, 3.124], [2.013, 9.814, 1.005], [7.979, 5.348, 5.283], [0.031, 6.867, 7.201], [1.918, 8.261, 7.18], [2.031, 9.729, 5.231], [3.981, 0.046, 0.996], [3.98, 1.133, 3.214], [5.979, 2.694, 3.118], [5.994, 3.997, 1.018], [4.069, -0.216, 5.284], [4.127, 1.116, 7.213], [5.977, 2.55, 7.227], [6.015, 3.888, 5.277], [4.027, 5.831, 0.797], [4.038, 6.827, 3.277], [5.98, 8.392, 3.141], [5.99, 9.849, 0.995], [3.998, 5.237, 5.226], [3.942, 6.905, 7.13], [6.052, 8.312, 7.104], [5.97, 9.75, 5.15], [7.966, -0.132, 9.2], [0.012, 1.144, 11.291], [1.99, 2.535, 11.32], [1.935, 3.946, 9.341], [7.942, -0.113, 13.509], [7.895, 1.291, 15.539], [2.108, 2.942, 15.578], [1.98, 3.921, 13.171], [7.913, 5.473, 9.198], [7.952, 6.828, 11.354], [1.971, 8.355, 11.284], [1.97, 9.741, 9.141], [8.01, 5.316, 13.409], [0.059, 6.887, 15.362], [1.91, 8.433, 15.494], [2.027, 9.739, 13.415], [3.981, -0.156, 9.183], [3.97, 1.128, 11.3], [5.993, 2.674, 11.245], [6.07, 3.896, 9.141], [4.048, -0.185, 13.407], [4.108, 1.214, 15.319], [5.96, 2.706, 15.419], [6.019, 3.903, 13.369], [4.074, 5.487, 9.332], [4.026, 6.919, 11.521], [6.016, 8.44, 11.363], [5.984, 9.745, 9.204], [3.986, 5.23, 13.406], [3.91, 6.916, 15.385], [6.052, 8.364, 15.315], [5.97, 9.792, 13.358], [-0.024, 0.15, 17.447], [0.0, 1.593, 19.332], [1.956, 2.992, 19.478], [1.98, 4.447, 17.541], [0.027, 11.498, 21.306], [0.011, 1.6, 23.331], [1.991, 3.047, 23.349], [1.99, 4.431, 21.393], [-0.065, 5.762, 17.441], [-0.011, 7.306, 19.357], [1.985, 8.737, 19.38], [1.921, 10.027, 17.3], [0.025, 5.822, 21.319], [0.009, 7.271, 23.3], [1.987, 8.719, 23.315], [1.989, 10.099, 21.35], [4.012, 0.046, 17.382], [3.988, 1.614, 19.298], [6.027, 2.992, 19.367], [5.976, 4.269, 17.278], [3.963, 11.48, 21.306], [3.982, 1.62, 23.298], [5.997, 3.013, 23.341], [5.995, 4.427, 21.349], [4.034, 5.741, 17.537], [3.997, 7.327, 19.386], [5.996, 8.729, 19.39], [6.064, 10.001, 17.316], [3.965, 5.826, 21.331], [3.985, 7.284, 23.306], [6.001, 8.687, 23.35], [5.996, 10.11, 21.378], [0.007, 0.24, 25.319], [0.012, 1.619, 27.241], [1.97, 3.028, 27.354], [1.998, 4.446, 25.351], [0.033, 11.544, 29.198], [0.021, 1.479, 31.304], [2.001, 2.894, 31.178], [1.984, 4.448, 29.316], [0.006, 5.859, 25.297], [0.012, 7.263, 27.292], [1.996, 8.702, 27.326], [1.966, 10.131, 25.327], [0.034, 5.863, 29.293], [0.024, 7.137, 31.38], [1.945, 8.622, 31.112], [1.987, 10.145, 29.255], [3.993, 0.215, 25.303], [3.991, 1.626, 27.303], [6.027, 3.001, 27.329], [5.997, 4.44, 25.334], [3.975, 11.5, 29.288], [3.988, 1.493, 31.361], [6.004, 2.87, 31.232], [6.019, 4.442, 29.329], [3.993, 5.855, 25.282], [3.991, 7.274, 27.253], [6.002, 8.673, 27.309], [6.028, 10.129, 25.335], [3.975, 5.807, 29.201], [4.001, 7.315, 31.102], [6.07, 8.598, 31.131], [6.016, 10.147, 29.257]]}, "run_times": ["r²SCAN+rVV10 relaxation of a strained layer in VASP, 2 runs (32 atoms): 2,198 to 5,667 s each on 16 vCPUs (AMD EPYC, Intel Xeon).", "r²SCAN and HSE06 levels of a strained layer in VASP, 2 runs (32 atoms): 1,551 to 4,660 s each on 16 vCPUs (AMD EPYC).", "r²SCAN levels of a strained layer, without and with spin–orbit coupling, in VASP, 2 runs (32 atoms): 1,088 to 1,203 s each on 16 vCPUs (AMD EPYC, Intel Xeon).", "r²SCAN relaxation of the superlattice in VASP, 2 runs (128 atoms): 2,143 to 4,242 s each on 60 vCPUs (AMD EPYC)."]}